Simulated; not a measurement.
{"formula": "MnAg2Zn4", "space_group": "Cmmm", "property": "magnetocrystalline anisotropy and orbital moments", "method": {"name": "r²SCAN with spin–orbit coupling, in the projected form, by second variation, summed by tetrahedra", "program": "dft", "known_error": "On 20 ferromagnetic metals in our tests, given their measured structures and orders, it had the measured easy direction for 16 and the anisotropy constant within a factor of two for 10, but another order can reverse its sign. r²SCAN has no unique form for spins that can tilt. On 60 random magnets with small cells, in the DFT code but with smearing, older PAW data and coarser k-meshes, the spin–orbit part in its multicollinear form, which we trust less, differed from the projected form's by a median of 21%, and had the other sign for 6. In the projected form, second variation came within 10% of self-consistent runs for 56 of the 58 of those that had both."}, "notes": ["The anisotropy field is 2K/M, the magnetic hardness is √(K/μ₀M²), and the bound on the energy product is for a coercivity as large as that field.", "The anisotropy is for 0 K, and includes the dipolar energy. We haven't tested the orbital moments against measurements.", "An element's sites are numbered as they come in the structure.", "The remaining notes are on the crystal's structure and ground state.", "r²SCAN can give a metal moments that are too large, or that the real one lacks, and can choose the wrong order."], "caution": "Some of these results are doubtful; see the notes after them.", "structure": {"cell": {"a": 2.831, "b": 27.046, "c": 2.794}, "sites": [["Mn", "2a", 0, 0, 0], ["Ag", "4j", 0, 0.2958, 0.5], ["Zn", "4i", 0, 0.133, 0], ["Zn", "4j", 0, 0.4325, 0.5]], "relaxed_in": "r²SCAN", "starting_structure": "a calculated one from the Alexandria database"}, "values": {"anisotropy_constant_MJ_per_m3": 0.0086, "anisotropy_energy_meV_per_magnetic_atom": 0.0057, "easy_axis": "c", "hard_axis": "b", "direction_is_clear_of_the_k_point_error": true, "anisotropy_field_T": 0.052, "magnetic_hardness_parameter": 0.25, "bound_on_the_energy_product_kJ_per_m3": 15, "spin_magnetisation_T": 0.41, "orbital_moments_μB": {"spins along c": {"Mn": 0.008}, "spins along a": {"Mn": 0.008}}}, "ground_state": {"method": "r²SCAN", "program": "dft", "energy_above_hull_meV_per_atom": 62, "magnetic_order": "ferromagnetic", "kind_of_order_is_decided_in_this_method": false}, "notes_on_the_results": {"notes": ["Spin–orbit coupling is added to the collinear state by second variation. In r²SCAN the spin moments within atomic spheres are Mn 3.84, Zn2 −0.05 μB.", "The easiest direction is c. Spins along a cost 0.0057 meV per magnetic atom more, and along b, the hardest, 0.1932. The barrier between the first two is K = 0.0086 MJ/m³, to within about 0.0038 from the k-points and how they are summed.", "In meV per magnetic atom, the energy along a less that along c is made of −0.0022 from spin–orbit coupling in second variation with smearing, +0.0036 from removing the smearing and +0.0044 from the dipolar fields between the atoms (without a sample's shape). Half the change in each element's spin–orbit energy is Mn −0.0036, Ag +0.0045, Zn −0.0029. That splits what two elements cause together equally between them, and would add up to the first part if second order were exact. The shares leave out what removing the smearing adds, so they are at best a rough guide to which element causes the anisotropy.", "Orbital moments are means over a site's atoms, projected on orthogonalised (Löwdin) atomic orbitals, in second variation, and positive where parallel to the atom's spin.", "The elements' parts nearly cancel, so second variation may be far off a self-consistent result.", "The dipolar part is summed over the spin density of the run without spin–orbit coupling. It leaves out each atom's field on itself, taking an atom to be all the points that lie nearest to it. With touching spheres as the atoms, it would be +0.0042 meV per magnetic atom, in place of +0.0044.", "In its projected form, r²SCAN sees the spin density only along the direction that is being tested, so a tilt of the spins away from that direction has no exchange field.", "The finest k-mesh has 3,168 points. The directions' energies are summed on it by tetrahedra, which have no smearing but converge more slowly with the k-mesh. The density, the spin and orbital moments and the elements' shares have a Gaussian smearing of 0.1 eV. The PAW data and the cutoff, of 528 eV, are the defaults of the DFT code.", "The remaining notes are on the crystal's structure and ground state.", "The magnetic order is undecided, since the lowest states are too close to rank with confidence."]}, "run_times": {"this_property": ["r²SCAN single point (7 atoms, 396 k-points, spin-polarised): 28 s on 4 vCPUs (Intel Xeon).", "NumPy and SciPy, dipolar sum over the spin density: 3 s on 4 vCPUs (Intel Xeon).", "r²SCAN single point with force-theorem magnetic anisotropy, continued from the converged state, 2 runs (7 atoms, 396 k-points, spin-polarised): 65 s and 3.4 min (3,168-point k-mesh for the non-self-consistent bands) on 4 vCPUs (Intel Xeon).", "Together these used 20 vCPU-minutes."]}}